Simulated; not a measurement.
{"series": "The ions of Ti(NH2)2(NMe2)ₙ, in the gas", "what_changes": "the number of NMe2 ligands, n", "about": "These values are gathered from the members' own records, and the series may have further members that aren't given here. A pair of members is compared in the methods that have both. The methods disagree on it if two put it in opposite orders, each by more than any stated margin, and it's otherwise too close to tell if one is within that margin. Signs are counted likewise. A percentage is null where the mean size is within the margin. Agreement between methods doesn't show that they're right.", "quantities": [{"quantity": "the vertical ionisation energy, in eV", "methods_and_checks": ["Single points in PySCF, in a triple-zeta basis with diffuse functions (quadruple zeta for CCSD(T)), on ωB97X-D3(BJ) structures, with a shared spin–orbit shift and, unless the value is vertical, zero-point energy. A member may never have been made. The check that follows covers only the members that are marked as within it. On 24 measured vertical ionisation energies of transition metals' compounds (d⁰ and d¹⁰ halides and oxides, metallocenes and two carbonyls), ωB97M-V is off by a mean of 0.22 eV (2.3%), which passes the limit of 5% that was set beforehand, as do its trends."], "members": [{"member": "Ti(NH2)2", "ωB97M-V": 6.45, "PBE0-D3(BJ)": 6.48, "r²SCAN-D4": 6.48, "B2GP-PLYP-D3(BJ)": 6.46, "CCSD(T)": 6.5}, {"member": "Ti(NH2)2(NMe2)", "ωB97M-V": 6.34, "PBE0-D3(BJ)": 6.19, "r²SCAN-D4": 5.95, "B2GP-PLYP-D3(BJ)": 5.93, "CCSD(T)": 6.08}, {"member": "Ti(NH2)2(NMe2)2", "ωB97M-V": 7.81, "PBE0-D3(BJ)": 7.53, "r²SCAN-D4": 7.29, "B2GP-PLYP-D3(BJ)": 7.77}], "agreement": {"margin": 0.05, "all methods": {"on_each_member's_sign": {"agree": 3, "disagree": 0}, "on_each_pair's_order": {"agree": 3, "disagree": 0}}, "PBE0-D3(BJ) against ωB97M-V": {"on_each_member's_sign": {"agree": 3, "disagree": 0}, "on_each_pair's_order": {"agree": 3, "disagree": 0}, "mean_difference": -0.133, "mean_absolute_difference_as_percent_of_the_mean_size": 2.2, "mean_absolute_difference_in_changes_between_members_as_percent_of_their_mean_size": 21.1}, "r²SCAN-D4 against ωB97M-V": {"on_each_member's_sign": {"agree": 3, "disagree": 0}, "on_each_pair's_order": {"agree": 3, "disagree": 0}, "mean_difference": -0.293, "mean_absolute_difference_as_percent_of_the_mean_size": 4.6, "mean_absolute_difference_in_changes_between_members_as_percent_of_their_mean_size": 37.4}, "B2GP-PLYP-D3(BJ) against ωB97M-V": {"on_each_member's_sign": {"agree": 3, "disagree": 0}, "on_each_pair's_order": {"agree": 3, "disagree": 0}, "mean_difference": -0.147, "mean_absolute_difference_as_percent_of_the_mean_size": 2.2, "mean_absolute_difference_in_changes_between_members_as_percent_of_their_mean_size": 28.6}, "CCSD(T) against ωB97M-V": {"on_each_member's_sign": {"agree": 2, "disagree": 0}, "on_each_pair's_order": {"agree": 1, "disagree": 0}, "mean_difference": -0.105, "mean_absolute_difference_as_percent_of_the_mean_size": 2.4, "mean_absolute_difference_in_changes_between_members_as_percent_of_their_mean_size": 281.8}}}, {"quantity": "the adiabatic ionisation energy, in eV", "methods_and_checks": ["Single points in PySCF, in a triple-zeta basis with diffuse functions (quadruple zeta for CCSD(T)), on ωB97X-D3(BJ) structures, with a shared spin–orbit shift and, unless the value is vertical, zero-point energy. A member may never have been made. Each ion has the lowest form that any start reached. Other isomers weren't searched for, and may lie lower. The check that follows covers only the members that are marked as within it. On 23 measured adiabatic ionisation energies of transition metals' compounds (small oxides, carbonyls, Cp compounds and three monofluorides), ωB97M-V is off by a mean of 0.22 eV (2.9%), which passes the limit of 5% that was set beforehand, as do its trends."], "members": [{"member": "Ti(NH2)2", "ωB97M-V": 6.32, "PBE0-D3(BJ)": 6.34, "r²SCAN-D4": 6.36, "B2GP-PLYP-D3(BJ)": 6.34, "CCSD(T)": 6.39}, {"member": "Ti(NH2)2(NMe2)", "ωB97M-V": 6.17, "PBE0-D3(BJ)": 6.04, "r²SCAN-D4": 5.87, "B2GP-PLYP-D3(BJ)": 5.86, "CCSD(T)": 6.01}, {"member": "Ti(NH2)2(NMe2)2", "ωB97M-V": 6.99, "PBE0-D3(BJ)": 6.79, "r²SCAN-D4": 6.68, "B2GP-PLYP-D3(BJ)": 6.94}], "agreement": {"margin": 0.05, "all methods": {"on_each_member's_sign": {"agree": 3, "disagree": 0}, "on_each_pair's_order": {"agree": 3, "disagree": 0}}, "PBE0-D3(BJ) against ωB97M-V": {"on_each_member's_sign": {"agree": 3, "disagree": 0}, "on_each_pair's_order": {"agree": 3, "disagree": 0}, "mean_difference": -0.103, "mean_absolute_difference_as_percent_of_the_mean_size": 1.8, "mean_absolute_difference_in_changes_between_members_as_percent_of_their_mean_size": 26.8}, "r²SCAN-D4 against ωB97M-V": {"on_each_member's_sign": {"agree": 3, "disagree": 0}, "on_each_pair's_order": {"agree": 3, "disagree": 0}, "mean_difference": -0.19, "mean_absolute_difference_as_percent_of_the_mean_size": 3.3, "mean_absolute_difference_in_changes_between_members_as_percent_of_their_mean_size": 42.7}, "B2GP-PLYP-D3(BJ) against ωB97M-V": {"on_each_member's_sign": {"agree": 3, "disagree": 0}, "on_each_pair's_order": {"agree": 3, "disagree": 0}, "mean_difference": -0.113, "mean_absolute_difference_as_percent_of_the_mean_size": 2.0, "mean_absolute_difference_in_changes_between_members_as_percent_of_their_mean_size": 40.2}, "CCSD(T) against ωB97M-V": {"on_each_member's_sign": {"agree": 2, "disagree": 0}, "on_each_pair's_order": {"agree": 1, "disagree": 0}, "mean_difference": -0.045, "mean_absolute_difference_as_percent_of_the_mean_size": 1.8, "mean_absolute_difference_in_changes_between_members_as_percent_of_their_mean_size": 153.3}}}, {"quantity": "the adiabatic electron affinity, in eV", "methods_and_checks": ["Single points in PySCF, in a triple-zeta basis with diffuse functions (quadruple zeta for CCSD(T)), on ωB97X-D3(BJ) structures, with a shared spin–orbit shift and, unless the value is vertical, zero-point energy. A member may never have been made. Each ion has the lowest form that any start reached. Other isomers weren't searched for, and may lie lower. The check that follows covers only the members that are marked as within it. On 36 measured adiabatic electron affinities of transition metals' compounds (mostly oxides and carbonyls, with only two halides), ωB97M-V is off by a mean of 0.20 eV (9.8%), which passes the limit of 12% that was set beforehand, as do its trends."], "members": [{"member": "Ti(NH2)2", "note": "In the reference determinant of CCSD(T), Ti(NH2)2⁻ is a mixture of spins (⟨S²⟩ is 1.18, against 0.75 for a pure doublet), which makes CCSD(T) and B2GP-PLYP-D3(BJ) less sure.", "ωB97M-V": 0.42, "PBE0-D3(BJ)": 0.32, "r²SCAN-D4": 0.27, "B2GP-PLYP-D3(BJ)": 0.3, "CCSD(T)": 0.53}, {"member": "Ti(NH2)2(NMe2)", "note": "In ωB97M-V the anion lies above the neutral and a free electron, so it's at best metastable. The methods disagree on the spin of Ti(NH2)2(NMe2)⁻: the triplet is lower in PBE0-D3(BJ) and B2GP-PLYP-D3(BJ), by up to 0.10 eV. The relaxed Ti(NH2)2(NMe2)⁻ is taken as the singlet in every method. In ωB97M-V, Ti(NH2)2(NMe2)⁻ is a mixture of spins (⟨S²⟩ is 0.36, against 0.00 for a pure singlet), and no energy is corrected for that.", "ωB97M-V": -0.08, "PBE0-D3(BJ)": -0.17, "r²SCAN-D4": -0.11, "B2GP-PLYP-D3(BJ)": -0.2, "CCSD(T)": -0.05}, {"member": "Ti(NH2)2(NMe2)2", "ωB97M-V": 0.43, "PBE0-D3(BJ)": 0.25, "r²SCAN-D4": 0.0, "B2GP-PLYP-D3(BJ)": 0.09}], "agreement": {"margin": 0.05, "all methods": {"on_each_member's_sign": {"agree": 1, "disagree": 0, "too_close_to_tell": 2}, "on_each_pair's_order": {"agree": 2, "disagree": 0, "too_close_to_tell": 1}}, "PBE0-D3(BJ) against ωB97M-V": {"on_each_member's_sign": {"agree": 3, "disagree": 0}, "on_each_pair's_order": {"agree": 2, "disagree": 0, "too_close_to_tell": 1}, "mean_difference": -0.123, "mean_absolute_difference_as_percent_of_the_mean_size": 39.8, "mean_absolute_difference_in_changes_between_members_as_percent_of_their_mean_size": 17.6}, "r²SCAN-D4 against ωB97M-V": {"on_each_member's_sign": {"agree": 2, "disagree": 0, "too_close_to_tell": 1}, "on_each_pair's_order": {"agree": 2, "disagree": 0, "too_close_to_tell": 1}, "mean_difference": -0.203, "mean_absolute_difference_as_percent_of_the_mean_size": 65.6, "mean_absolute_difference_in_changes_between_members_as_percent_of_their_mean_size": 78.4}, "B2GP-PLYP-D3(BJ) against ωB97M-V": {"on_each_member's_sign": {"agree": 3, "disagree": 0}, "on_each_pair's_order": {"agree": 2, "disagree": 0, "too_close_to_tell": 1}, "mean_difference": -0.193, "mean_absolute_difference_as_percent_of_the_mean_size": 62.4, "mean_absolute_difference_in_changes_between_members_as_percent_of_their_mean_size": 43.1}, "CCSD(T) against ωB97M-V": {"on_each_member's_sign": {"agree": 1, "disagree": 0, "too_close_to_tell": 1}, "on_each_pair's_order": {"agree": 1, "disagree": 0}, "mean_difference": 0.07, "mean_absolute_difference_as_percent_of_the_mean_size": 28.0, "mean_absolute_difference_in_changes_between_members_as_percent_of_their_mean_size": 16.0}}}, {"quantity": "the peak of the total cross section for ionisation by electrons, in Å²", "methods_and_checks": ["The binary-encounter-Bethe (BEB) model, on PySCF's Hartree–Fock orbitals with its threshold moved to DFT's ionisation energy, or on G₀W₀'s levels from ωB97X-D3(BJ). Both have core potentials beyond Ne. On 1 measured peak cross section of a transition metal's compound, BEB on Hartree–Fock's levels is off by 0.30 Å² (2.0%), but that is too few to judge."], "members": [{"member": "Ti(NH2)2", "BEB on Hartree–Fock's levels": 9.46, "BEB on G₀W₀'s levels": 10.9}, {"member": "Ti(NH2)2(NMe2)", "BEB on Hartree–Fock's levels": 16.8, "BEB on G₀W₀'s levels": 19.1}, {"member": "Ti(NH2)2(NMe2)2", "BEB on Hartree–Fock's levels": 24.3, "BEB on G₀W₀'s levels": 28.2}], "agreement": {"BEB on G₀W₀'s levels against BEB on Hartree–Fock's levels": {"on_each_member's_sign": {"agree": 3, "disagree": 0}, "on_each_pair's_order": {"agree": 3, "disagree": 0}, "mean_difference": 2.55, "mean_absolute_difference_as_percent_of_the_mean_size": 15.1, "mean_absolute_difference_in_changes_between_members_as_percent_of_their_mean_size": 16.6}}}, {"quantity": "the mean static electronic polarisability, in Å³", "methods_and_checks": ["ωB97M-V without its VV10 term, in PySCF, with all electrons in x2c-TZVPPall and diffuse functions. The polarisability is the electronic part alone, from the dipole in small static fields. The check that follows covers only the members that are marked as within it. On 16 measured polarisabilities (of hydrides, halides, three metallocenes and OsO4), ωB97M-V is off by a mean of 0.31 Å³ (3.6%), which passes the limit of 6% that was set beforehand, as do its trends."], "members": [{"member": "Ti(NH2)2", "ωB97M-V": 12.3}, {"member": "Ti(NH2)2(NMe2)", "ωB97M-V": 14.2}, {"member": "Ti(NH2)2(NMe2)2", "ωB97M-V": 19.6}]}]}